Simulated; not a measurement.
{"formula": "SnO2", "space_group": "Pbcn", "property": "point defect", "of": {"defect": "S on O's site"}, "method": {"name": "HSE06 supercell at one k-point, with the atoms held where r²SCAN left them after a search in PBEsol, and corrected for its size", "program": "VASP 6.6.1, with our DFT code for the band gap and the permittivities, and pydefect 0.10.1 for the correction"}, "notes": ["Charges from +4 to −2 were calculated, in a supercell of 96 atoms whose images lie 11.1 Å apart. There, at one mean-value k-point, away from Γ, VASP relaxed 23 defect structures with PBEsol, and then, with r²SCAN, the best at each charge that the defect held. A relaxation stops, often at its first step in the second functional, once it is predicted to gain under 4 meV more in the first or 8 meV in the second, and that gain is counted. One that runs out of steps may have up to 50 meV left. The size correction (after Kumagai and Oba) uses a static permittivity of 11.4 to 12.0 by axis.", "No charge more positive than +4 was calculated, though it may reach one, so a level may be missing. An electron that might trap itself beside it wasn't sought. Only the nearest neighbours are listed, so longer bonds may be left out.", "The remaining notes are on the crystal's structure and ground state.", "The gap of an oxide of Zn, Cd, In or tetravalent Sn in r²SCAN is often half the real one."], "caution": "Some of these results are doubtful; see the notes after them.", "values": {"host_band_gap_eV": 3.13, "stable_charges": [4, 2, 0], "further_charges_may_be_stable": true, "transition_levels": [{"charges": "+4/+2", "above_valence_band_eV": 1.37, "below_conduction_band_eV": 1.76}, {"charges": "+2/0", "above_valence_band_eV": 1.96, "below_conduction_band_eV": 1.17}]}, "structure": {"cell": {"a": 4.731, "b": 5.745, "c": 5.239}, "sites": [["Sn", "4c", 0, 0.1651, 0.25], ["O", "8d", 0.2298, 0.1077, 0.5789]], "relaxed_in": "r²SCAN", "starting_structure": "a calculated one from the Open Quantum Materials Database"}, "ground_state": {"method": "r²SCAN", "program": "our DFT code", "energy_above_hull_meV_per_atom": 17, "magnetic_order": "none"}, "notes_on_the_results": {"notes": ["VASP then ran HSE06 on five of the defect's structures and on the perfect cell, with the atoms held. Those are the states that were stable in r²SCAN or might become so, and the hybrid hasn't tested any other charge. The valence-band top is the perfect cell's highest level, moved by r²SCAN's step from its k-point to the true top, and the gap of 3.1 eV is HSE06's by our DFT code. These values leave out spin–orbit coupling, which hardly changes the ground state's gap.", "As the Fermi level rises through the gap, the defect's charge goes from +4 to +2, then 0. (+4/+2) lies 1.37 eV above the valence-band top and 1.76 eV below the conduction-band bottom. It takes more than one electron at once (negative U), and there the charge +3 lies 1.06 eV higher. (+2/0) lies 1.96 eV above the valence-band top and 1.17 eV below the conduction-band bottom. It takes more than one electron at once (negative U), and there the charge +1 lies 0.33 eV higher. No negative state was found to be stable in the gap.", "Counting from the valence-band top, the study from r²SCAN's energies, in the same gap, has (+4/+2) at 1.24 eV; (+2/0) at 1.94 eV.", "At a charge of 0, it has 3 Sn at 2.30 to 2.37 Å and 1 O at 2.76 Å, where O had 3 Sn at 2.04 to 2.11 Å, and lies 0.4 Å off the site. At a charge of +2, it has 1 O at 1.69 Å, where O had 3 Sn at 2.04 to 2.11 Å (of which 3 Sn are now 2.37 to 2.55 Å away), and lies 0.7 Å off the site. At a charge of +4, it has 2 O at 1.58 Å, where O had 3 Sn at 2.04 to 2.11 Å (of which 3 Sn are now 2.40 to 3.66 Å away), and lies 1.5 Å off the site, and one Sn atom has moved 1.2 Å away from the defect's site.", "At a charge of +2, HSE06 leaves a force of 0.9 eV/Å, net of any in the perfect cell, on an atom, so that state might gain up to some tenths of an eV by relaxing.", "HSE06 often makes so wide a gap too narrow, by a few tenths of an eV or, in the widest, by over 2 eV, so levels may lie further from one edge or both than is given, and one just inside the true gap may be missed.", "The remaining notes are on the crystal's structure and ground state.", "The crystal lies 17 meV per atom above another structure of this formula, one from the Materials Project in space group P4_2/mnm."], "on_the_method": {"known_error": "This sort of defect wasn't checked systematically, but donors' levels deeper than 0.1 eV were 0.3 eV from measured ones on average, and anion vacancies' 0.5 eV."}}, "run_times": {"this_property": ["Our DFT code, r²SCAN single point (12 atoms, 72 k-points): 7 s on 4 vCPUs (Intel Xeon Platinum 8488C).", "Our DFT code, HSE06 single point with band energies (12 atoms, 64 k-points, bands at 2 k-points): 21 s on 16 vCPUs (Intel Xeon 6975P-C).", "Our DFT code, r²SCAN single point with band energies (12 atoms, 128 k-points, bands at 4 k-points): 5 s on 4 vCPUs (AMD EPYC).", "Our DFT code, r²SCAN DFPT Γ-point phonons, permittivity and Born charges with their ground state (12 atoms, 120 k-points, further k-points of its own for the field's response): 2.6 min on 4 vCPUs (Intel Xeon 6975P-C).", "pydefect, finite-size charge corrections, 28 runs: 2 to 4 s each on 4 vCPUs (Intel Xeon), summing to 71 s.", "Its runs, timed or not, include those on the perfect crystal, and the semilocal search for the defect's structures."]}}